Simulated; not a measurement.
{"formula": "CaB3O4(OH)3·H2O", "space_group": "P2_1", "property": "effective masses", "method": {"name": "r²SCAN without spin–orbit coupling or phonons, as the bare bands' conductivity masses, averaged over each edge's carriers at 300 K", "program": "The DFT code and BoltzTraP2 26.3.1", "known_error": "We have no test on bands as narrow as its holes', whose masses depend strongly on the functional, and whose real carriers often hop as small polarons, while in our tests the electrons' masses of 12 semiconductors were 8% off HSE06's."}, "notes": ["A carrier's mass is the harmonic mean over directions.", "The distance to the next band is the least at one k-point, among the states within 0.1 eV of the edge.", "Values are capped at 50 mₑ. A heavier mass is only rough, and the interpolation's noise can make it far too light.", "Coordinates of k are in the reciprocal axes of the conventional cell.", "The remaining notes are on the crystal's structure and ground state.", "The gap in r²SCAN is typically 20 to 30% too narrow, by our tests."], "values": {"electron_mass_mₑ": 0.58, "electron_masses_by_direction_mₑ": {"along b": 0.54, "at 14° from [10−1]": 0.58, "at 7° from [101]": 0.63}, "electron_density_of_states_mass_mₑ": 0.57, "effective_density_of_conduction_states_at_300_K_per_cm3": 1.1e+19, "conduction_bottom_at": "Γ", "distance_to_the_next_conduction_band_eV": 0.95, "hole_mass_mₑ": 14, "hole_masses_by_direction_mₑ": {"at 3° from c": 7.4, "along b": 14, "at 3° from the normal to the bc plane": "over 50"}, "hole_density_of_states_mass_mₑ": 16, "effective_density_of_valence_states_at_300_K_per_cm3": 1.6e+21, "valence_top_at": "near k = (0.38, 0.05, 0.17)", "distance_to_the_next_valence_band_eV": 0.0}, "structure": {"cell": {"a": 6.063, "b": 11.203, "c": 8.726, "beta": 110.3}, "sites": [["Ca", "2a", 0.2389, -0.0004, 0.3852], ["Ca", "2a", 0.2359, 0.0806, 0.8842], ["H", "2a", 0.1782, 0.6833, 0.0615], ["H", "2a", 0.1549, 0.3652, 0.6372], ["H", "2a", 0.2016, 0.2645, 0.3279], ["H", "2a", 0.1945, 0.8147, 0.8208], ["H", "2a", 0.2663, 0.7565, 0.3174], ["H", "2a", 0.3637, 0.2061, 0.1687], ["H", "2a", 0.3627, 0.869, 0.6682], ["H", "2a", 0.4691, 0.2844, 0.7806], ["H", "2a", 0.4772, 0.8095, 0.0396], ["H", "2a", 0.472, 0.2634, 0.5512], ["B", "2a", 0.0009, 0.7353, 0.5279], ["B", "2a", -0.0018, 0.3382, 0.029], ["B", "2a", 0.1828, 0.5704, 0.4184], ["B", "2a", 0.185, 0.4962, 0.9149], ["B", "2a", 0.3365, 0.6162, 0.712], ["B", "2a", 0.3361, 0.4565, 0.2113], ["O", "2a", 0.0134, 0.1369, 0.5907], ["O", "2a", 0.0127, 0.9323, 0.0937], ["O", "2a", 0.0277, 0.7193, 0.0464], ["O", "2a", 0.01, 0.3527, 0.5473], ["O", "2a", 0.2059, 0.2133, 0.4209], ["O", "2a", 0.1826, 0.5311, 0.2708], ["O", "2a", 0.183, 0.5397, 0.7687], ["O", "2a", 0.1988, 0.8657, 0.9138], ["O", "2a", 0.227, 0.3409, 0.162], ["O", "2a", 0.224, 0.7317, 0.6636], ["O", "2a", 0.3573, 0.5186, 0.0623], ["O", "2a", 0.3616, 0.5562, 0.5635], ["O", "2a", 0.4052, 0.806, 0.3594], ["O", "2a", 0.4008, 0.2729, 0.8666], ["O", "2a", 0.4286, 0.9492, 0.6683], ["O", "2a", 0.4285, 0.1255, 0.1677]], "relaxed_in": "r²SCAN", "starting_structure": "a measured one from the Crystallography Open Database"}, "ground_state": {"method": "r²SCAN", "program": "dft", "energy_above_hull_meV_per_atom": 1, "magnetic_order": "none"}, "notes_on_the_results": {"notes": ["Holes, whose edge lies at a point near k = (0.38, 0.05, 0.17): 7.38 mₑ at 3° from c, 14.2 along b and 120 at 3° from the normal to the bc plane, with a harmonic mean of 14.0. Their density-of-states mass, with all bands and valleys, is 15.8 mₑ. At the edge's own wavevector, the next band lies 0.08 eV lower. Among the states within 0.1 eV of the edge, that vertical distance falls to zero."]}, "run_times": {"this_property": ["r²SCAN single point with band energies, 6 runs (68 atoms, 20 k-points): from 19 s (bands at 1 k-point) to 6.5 min (bands at 320 k-points) on 16 vCPUs, summing to 15 min.", "BoltzTraP2, band interpolation and Boltzmann transport (68 atoms, 9 bands, 504 irreducible k-points): 6 s on 4 vCPUs (AMD EPYC).", "Together these used 4.1 vCPU-hours."]}}